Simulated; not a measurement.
{"title": "PH₃(g) → PH₂* + H*, at the two atoms of one dimer (bare Si and bare Si) on Si(001)-2×1, with one Ge atom just under the site", "sort": "dissociative adsorption", "process": "epitaxy on Si from the vapour, or its doping, pretreatment or contamination", "equation": "PH₃(g) → PH₂* + H*", "surface": "Si(001)-2×1, with one Ge atom just under the site: rows of dimers, eight to a cell. It is clean. The site is the two atoms of one dimer (Si and Si), which are bare. In the equation, * marks a group on the surface.", "molecules": ["phosphine"], "series": [{"series": "dissociative adsorption, as a guest atom changes (reaction: PH₃(g) → PH₂* + H*; crystal: Si; face: (001)-2×1; cover of the other sites: none; at the two atoms of one dimer (bare Si and bare Si))", "what_changes": "a guest atom", "here": "with one Ge atom just under the site"}, {"series": "dissociative adsorption, as the reaction changes (crystal: Si; face: (001)-2×1; cover of the other sites: none; a guest atom: with one Ge atom just under the site; at the two atoms of one dimer (bare Si and bare Si))", "what_changes": "the reaction", "here": "PH₃(g) → PH₂* + H*"}], "method": {"slab": "The slab has 7 atomic layers, and was built at the bulk's r²SCAN+rVV10 lattice constants. Its lowest two layers are held, as is the underside's ending of H. The top's reconstruction and cover were chosen, and weren't tested against others. For this record DFT relaxed all but the 64 held atoms of the slab's 144 (GeSi₁₁₁H₃₂), in a periodic cell of 15.37 by 15.37 Å at 90° (2.36 nm²) that is 25 Å high.", "dft": "Plane-wave PAW DFT in our DFT code, with a cutoff of 510 eV (around which the plane waves fade out), the single k-point (0.25, 0.25), Gaussian smearing of 0.02 eV and a dipole correction. Each gas is one molecule in a box, at the same cutoff. Structures were converged on r²SCAN+rVV10's own forces, to 0.03 eV/Å unless a doubt says otherwise, by our optimiser, in which a learned potential only chooses the next point. Each energy is then a single point with a search for lower electronic states, magnetic ones included. The values in HSE06-D3(BJ), rev-vdW-DF2 and RPBE are such single points on r²SCAN+rVV10's structures, and not those methods' own minima or saddles. RPBE has no dispersion term, so can put a state that dispersion binds, as it does a large adsorbed molecule, far too high.", "search": "Paths were searched with the potential PET-MAD (PET-MAD-S 1.6, learned from r²SCAN without spin), with D3(BJ) added. From 2 choices of reacting atoms it relaxed 212 poses with the bonds half made, tried to climb from 22 of them to saddles, and drove the bonds from 20 other starts, and found 34 paths, repeats included. Some of those tries were on this slab with its other bare atoms of group IV capped by H, since the potential can let them catch the fragments. A saddle from there was only a first guess on the bare slab. 4 of the lowest paths were then tried in DFT. The record gives one that runs downhill from the gas if there is one, and otherwise the lowest, preferring those without side reactions. Each saddle has a negative curvature in DFT, and was followed down on both sides. A lower path, or another reaction altogether, may exist. Any barrier between the gas and the path's start wasn't searched for in DFT.", "zero_point_terms": "They are harmonic, from the vibrations of 10 atoms at and around the reacting bonds, with all the others held. Each is for r²SCAN+rVV10's own states, and needn't suit a method whose value is between others.", "warnings": "The optimiser's points go through the program's interface for dynamics, which can warn of a trajectory's energy whenever the search jumps to an unrelated structure. A real change of electronic state at a given structure shows against its single point, and is then listed as a doubt."}, "known_errors": ["This sort of step missed our check against measurements. Against 3 measured activation energies of hydrides' and HCl's sticking on Si(001) and Ge(001), with zero-point terms added and the lowest of our mechanisms for each, r²SCAN+rVV10 was off by 0.33 eV on average (98% of their mean size), and too low in each. On the same structures the error was 0.26 eV (77%) in HSE06-D3(BJ), 0.21 eV (62%) in rev-vdW-DF2, 0.19 eV (57%) in RPBE. An apparent activation energy of sticking is only a rough measure of the saddle's energy from the gas.", "In 94 random steps of this kind, a second search with two to four times the tries found a path more than 0.1 eV lower, or one with no barrier, in 6, where barriers averaged 1.0 eV. Six slower ones hadn't ended, and neither search can find a mechanism that wasn't among its routes.", "On our structures, mostly of non-metals, VASP's single points repeated 133 of r²SCAN+rVV10's barriers to 0.008 eV on average (1% of their mean size), and 159 reaction energies to 0.012 eV (1%). A finer k-mesh moved such values by under 0.01 eV on average (under 1%), and by 0.17 eV at most.", "Energies are electronic ones, extrapolated to no smearing, with no zero-point, thermal or entropy terms and no spin–orbit coupling. They hold for this slab and coverage, and the slab's size wasn't varied for this case."], "reacting_bonds": {"site_and_mechanism": "PH₂ goes to a surface Si atom and H to the other", "bonds_to_form": ["P145–Si12", "H146–Si11"], "bonds_to_break": ["P145–H146"]}, "outcome": "One saddle was found on the path.", "values": [{"quantity": "barrier", "definition": "The energy of the saddle less that of the path's start.", "eV": {"r²SCAN+rVV10": 0.71, "HSE06-D3(BJ)": 0.8, "rev-vdW-DF2": 0.7, "RPBE": 0.67}, "agreement": "The slab's 3 methods with dispersion span 0.10 eV, or 14% of r²SCAN+rVV10's value.", "zero_point_term_to_add_eV": {"r²SCAN+rVV10": -0.1}}, {"quantity": "saddle's energy from the gas", "definition": "The energy of the saddle less that of the reactants apart. It's negative where the saddle lies below the gas's level.", "eV": {"r²SCAN+rVV10": -0.6, "HSE06-D3(BJ)": -0.65, "rev-vdW-DF2": -0.46, "RPBE": -0.05}, "agreement": "The slab's 3 methods with dispersion agree on the sign, and span 0.19 eV, or 32% of r²SCAN+rVV10's value. RPBE, without dispersion, has the same sign as r²SCAN+rVV10.", "zero_point_term_to_add_eV": {"r²SCAN+rVV10": 0.0}}, {"quantity": "reverse barrier", "definition": "The energy of the saddle less that of the path's end.", "eV": {"r²SCAN+rVV10": 1.8, "HSE06-D3(BJ)": 1.79, "rev-vdW-DF2": 1.69, "RPBE": 1.7}, "agreement": "The slab's 3 methods with dispersion span 0.11 eV, or 6% of r²SCAN+rVV10's value.", "zero_point_term_to_add_eV": {"r²SCAN+rVV10": -0.06}}, {"quantity": "adsorption energy", "definition": "The energy of the path's start less that of the reactants apart. It's negative where the gas binds. In that state Si12–P145 formed already, though none of the step's bonds has parted. Only places near the reacting sites were searched.", "eV": {"r²SCAN+rVV10": -1.32, "HSE06-D3(BJ)": -1.44, "rev-vdW-DF2": -1.15, "RPBE": -0.72}, "agreement": "The slab's 3 methods with dispersion agree on the sign, and span 0.29 eV, or 22% of r²SCAN+rVV10's value. RPBE, without dispersion, has the same sign as r²SCAN+rVV10.", "zero_point_term_to_add_eV": {"r²SCAN+rVV10": 0.1}}, {"quantity": "reaction energy", "definition": "The energy of the path's end less that of the reactants apart. It's negative where the step releases energy. The product is the minimum in which this path ends, and may not be the lowest.", "eV": {"r²SCAN+rVV10": -2.4, "HSE06-D3(BJ)": -2.44, "rev-vdW-DF2": -2.15, "RPBE": -1.75}, "agreement": "The slab's 3 methods with dispersion agree on the sign, and span 0.29 eV, or 12% of r²SCAN+rVV10's value. RPBE, without dispersion, has the same sign as r²SCAN+rVV10.", "zero_point_term_to_add_eV": {"r²SCAN+rVV10": 0.06}}], "rate_constants": {"about": "log₁₀ of rates in s⁻¹ over one saddle at one site, by harmonic transition-state theory. Each takes its method's energies, and r²SCAN+rVV10's quantum vibrations of the atoms that the zero-point terms cover, with those under 50 cm⁻¹ raised to that. The spread is that of the methods with dispersion. It isn't the whole error, since tunnelling, other paths, anharmonic motion and the other atoms' entropy are left out. None is given where a barrier is too low for the theory, or from a molecule that the method binds by under 3kT. They haven't been checked against measurements, and aren't rates of growth or etching.", "tables": [{"of": "From the gas over the saddle. It's for a free site and an ideal gas at 1 Torr, and holds while adsorbed molecules mostly desorb again. None is given where they would mostly fill the site.", "rates": [{"celsius": 600, "log10_per_second": {"r²SCAN+rVV10": null, "HSE06-D3(BJ)": null, "rev-vdW-DF2": 4.7, "RPBE": 2.3}}, {"celsius": 800, "log10_per_second": {"r²SCAN+rVV10": null, "HSE06-D3(BJ)": null, "rev-vdW-DF2": 4.3, "RPBE": 2.4}}, {"celsius": 1000, "log10_per_second": {"r²SCAN+rVV10": 4.7, "HSE06-D3(BJ)": null, "rev-vdW-DF2": 4.1, "RPBE": 2.5}}]}, {"of": "From the path's start over the saddle. The molecule can desorb instead, so this doesn't rank gases by how readily they react.", "rates": [{"celsius": 400, "log10_per_second": {"r²SCAN+rVV10": 7.8, "HSE06-D3(BJ)": 7.2, "rev-vdW-DF2": 7.9, "RPBE": 8.1}, "spread_in_decades": 0.7}, {"celsius": 600, "log10_per_second": {"r²SCAN+rVV10": 8.9, "HSE06-D3(BJ)": 8.4, "rev-vdW-DF2": 9.0, "RPBE": 9.2}, "spread_in_decades": 0.6}, {"celsius": 800, "log10_per_second": {"r²SCAN+rVV10": 9.6, "HSE06-D3(BJ)": 9.2, "rev-vdW-DF2": 9.7, "RPBE": 9.8}, "spread_in_decades": 0.5}, {"celsius": 1000, "log10_per_second": {"r²SCAN+rVV10": 10.1, "HSE06-D3(BJ)": 9.7, "rev-vdW-DF2": 10.1, "RPBE": 10.3}, "spread_in_decades": 0.4}]}, {"of": "Backwards from the path's end over the saddle.", "rates": [{"celsius": 400, "log10_per_second": {"r²SCAN+rVV10": -0.3, "HSE06-D3(BJ)": -0.3, "rev-vdW-DF2": 0.5, "RPBE": 0.5}, "spread_in_decades": 0.8}, {"celsius": 600, "log10_per_second": {"r²SCAN+rVV10": 2.7, "HSE06-D3(BJ)": 2.8, "rev-vdW-DF2": 3.3, "RPBE": 3.3}, "spread_in_decades": 0.6}, {"celsius": 800, "log10_per_second": {"r²SCAN+rVV10": 4.6, "HSE06-D3(BJ)": 4.7, "rev-vdW-DF2": 5.1, "RPBE": 5.1}, "spread_in_decades": 0.5}, {"celsius": 1000, "log10_per_second": {"r²SCAN+rVV10": 5.9, "HSE06-D3(BJ)": 6.0, "rev-vdW-DF2": 6.4, "RPBE": 6.3}, "spread_in_decades": 0.5}]}]}, "notes": ["HSE06-D3(BJ)'s values are less sure, since the program warned of the surface before the step, the path's start, the saddle and the path's end (dispersion reference change)."], "states": {"about": "All of these are r²SCAN+rVV10's, unless a key names another method. An atom's number is its place in the cell, and a bonded neighbour is any atom within about 1.3 times the sum of the covalent radii, which at a saddle can be a mere contact. Energies count from the surface before the step, with any arriving gas far away. An imaginary wavenumber is from DFT's curvature along a direction that the optimiser's model gave, so its size is a lower limit. Stiff vibrations are the harmonic ones above 1300 cm⁻¹, of the atoms around the reacting bonds alone. Bader's charges are left out where their basins were doubtful, and on a slab with covalent bonds between like atoms, where their signs can mislead. Löwdin's are on another scale, and are too positive by the electrons that their orbitals miss, as their mean shows. A slab's gap and edges are those of the whole thin slab at its k-points, surface states and underside included, so they aren't the material's own. Those points omit Γ, so they can overstate even the slab's gap, and serve only to compare states. Where a molecule has no bound empty level, its LUMO is a state of its box. The dipole is the whole cell's, and is positive where its positive end is on top.", "in_order": [{"state": "the surface before the step", "is": "a minimum", "bonded_neighbours_Å": {"Si11": "Si12 2.34, Si27 2.39, Ge23 2.44", "Si12": "Si28 2.33, Si24 2.34, Si11 2.34"}, "loewdin_charges_e": {"Si11": -0.09, "Si12": 0.24, "mean of all atoms": 0.04}, "gap_eV": {"r²SCAN+rVV10": 0.59, "HSE06-D3(BJ)": 0.97}, "band_edges_from_the_vacuum_eV": {"r²SCAN+rVV10": {"highest_filled": -5.35, "lowest_empty": -4.76}, "HSE06-D3(BJ)": {"highest_filled": -5.51, "lowest_empty": -4.54}}, "dipole_e_Å": -0.33}, {"state": "the arriving gas", "is": "a molecule of PH₃", "lengths_Å": {"P145–H146": 1.42}, "stiff_vibrations_per_cm": [2395, 2403, 2405], "bonded_neighbours_Å": {"P145": "H146 1.42, H147 1.42, H148 1.42", "H146": "P145 1.42"}, "loewdin_charges_e": {"P145": 0.06, "H146": 0.04, "mean of all atoms": 0.05}, "homo_lumo_gap_eV": {"r²SCAN+rVV10": 6.77, "HSE06-D3(BJ)": 6.92}}, {"state": "the path's start", "is": "a minimum", "energy_eV": -1.32, "lengths_Å": {"P145–Si12": 2.29, "H146–Si11": 4.06, "P145–H146": 1.41}, "stiff_vibrations_per_cm": [2373, 2458, 2471], "bonded_neighbours_Å": {"Si11": "Si27 2.40, Si12 2.43, Ge23 2.45", "Si12": "P145 2.29, Si28 2.36, Si24 2.37, Si11 2.43", "P145": "H146 1.41, H147 1.41, H148 1.41, Si12 2.29", "H146": "P145 1.41"}, "loewdin_charges_e": {"Si11": -0.16, "Si12": 0.1, "P145": 0.47, "H146": 0.08, "mean of all atoms": 0.04}, "gap_eV": {"r²SCAN+rVV10": 0.61, "HSE06-D3(BJ)": 0.99}, "dipole_e_Å": 0.19}, {"state": "the saddle", "is": "a saddle", "energy_eV": -0.6, "lengths_Å": {"P145–Si12": 2.28, "H146–Si11": 2.04, "P145–H146": 1.58}, "angles_deg": {"H146–P145–Si12": 87, "P145–H146–Si11": 115}, "imaginary_wavenumber_per_cm": 914, "stiff_vibrations_per_cm": [1471, 2310, 2445], "bonded_neighbours_Å": {"Si11": "Si27 2.37, Si12 2.42, Ge23 2.42", "Si12": "P145 2.28, Si28 2.34, Si24 2.35, Si11 2.42", "P145": "H147 1.41, H148 1.43, H146 1.58, Si12 2.28", "H146": "P145 1.58"}, "loewdin_charges_e": {"Si11": -0.1, "Si12": 0.09, "P145": 0.29, "H146": 0.06, "mean of all atoms": 0.04}, "gap_eV": {"r²SCAN+rVV10": 0.63, "HSE06-D3(BJ)": 1.0}, "dipole_e_Å": 0.07}, {"state": "the path's end", "is": "a minimum", "energy_eV": -2.4, "lengths_Å": {"P145–Si12": 2.27, "H146–Si11": 1.49, "P145–H146": 3.8}, "stiff_vibrations_per_cm": [2169, 2339, 2358], "bonded_neighbours_Å": {"Si11": "H146 1.49, Si27 2.36, Si12 2.40, Ge23 2.40", "Si12": "P145 2.27, Si28 2.36, Si24 2.37, Si11 2.40", "P145": "H147 1.42, H148 1.43, Si12 2.27", "H146": "Si11 1.49"}, "loewdin_charges_e": {"Si11": 0.2, "Si12": 0.14, "P145": 0.0, "H146": -0.04, "mean of all atoms": 0.04}, "gap_eV": {"r²SCAN+rVV10": 0.65, "HSE06-D3(BJ)": 1.03}, "dipole_e_Å": -0.29}]}, "structures": {"about": "Positions in Å of the reacting groups and the atoms that hold them, with the vacuum along +z. The slab is periodic in its plane, so two bonded atoms may be printed a cell apart. The minima and saddles are r²SCAN+rVV10's.", "the path's start": "Si11 8.33 7.73 15.37; Si12 10.69 7.70 14.77; Ge23 7.78 5.89 13.85; Si24 11.41 5.68 13.76; Si27 7.82 9.49 13.82; Si28 11.41 9.70 13.76; P145 11.79 7.70 16.78; H146 11.52 6.62 17.63; H147 11.55 8.81 17.60; H148 13.20 7.68 16.69", "the saddle": "Si11 8.43 7.73 15.19; Si12 10.81 7.69 14.80; Ge23 7.77 5.84 13.82; Si24 11.42 5.66 13.78; Si27 7.79 9.55 13.80; Si28 11.43 9.71 13.79; P145 10.83 7.56 17.08; H146 9.27 7.31 16.99; H147 10.80 8.89 17.55; H148 11.94 7.03 17.80", "the path's end": "Si11 8.50 7.73 15.03; Si12 10.91 7.70 14.99; Ge23 7.77 5.81 13.80; Si24 11.41 5.72 13.80; Si27 7.80 9.58 13.76; Si28 11.42 9.66 13.79; P145 11.66 7.54 17.13; H146 7.94 7.73 16.41; H147 11.58 8.94 17.36; H148 13.03 7.60 16.73"}, "run_times": ["relaxations with the learned potential PET-MAD and D3(BJ) (144 atoms): 29 s on 8 vCPUs (Intel Xeon).", "r²SCAN+rVV10 relaxation in our DFT code, with the learned potential PET-MAD choosing the steps, 6 runs (144 to 148 atoms): 48 to 228 s each on 16 vCPUs (AMD EPYC).", "r²SCAN+rVV10 single point in our DFT code, with a search for lower electronic states, 9 runs (144 to 148 atoms): 122 to 158 s each on 16 vCPUs (AMD EPYC).", "search for the step's paths with the learned potential PET-MAD and D3(BJ), 2 runs (148 to 162 atoms): 2,451 to 3,431 s each on 16 vCPUs (AMD EPYC, Intel Xeon).", "r²SCAN+rVV10 relaxation of a molecule in our DFT code, with the learned potential PET-MAD choosing the steps, 2 runs (4 atoms): 12 to 22 s each on 8 vCPUs (AMD EPYC).", "r²SCAN+rVV10 single point of a molecule in our DFT code, with a search for lower electronic states (4 atoms): 16 s on 8 vCPUs (AMD EPYC).", "r²SCAN+rVV10 search for saddles and their ends in our DFT code, with the learned potential PET-MAD choosing the steps (148 atoms): 968 s on 16 vCPUs (AMD EPYC).", "rev-vdW-DF2 single point of a molecule in our DFT code, with a search for lower electronic states (4 atoms): 9 s on 8 vCPUs (AMD EPYC).", "RPBE single point of a molecule in our DFT code, with a search for lower electronic states (4 atoms): 6 s on 8 vCPUs (AMD EPYC).", "HSE06-D3(BJ) single point of a molecule in our DFT code, with a search for lower electronic states (4 atoms): 10 s on 8 vCPUs (AMD EPYC).", "rev-vdW-DF2 single point in our DFT code, with a search for lower electronic states (144 atoms): 57 s on 16 vCPUs (AMD EPYC).", "RPBE single point in our DFT code, with a search for lower electronic states (144 atoms): 42 s on 16 vCPUs (AMD EPYC).", "HSE06-D3(BJ) single point in our DFT code, with a search for lower electronic states (144 atoms): 24 s on one H200.", "rev-vdW-DF2 single points on 3 structures in our DFT code, with a search for lower electronic states (148 atoms): 248 s on 16 vCPUs (AMD EPYC).", "RPBE single points on 3 structures in our DFT code, with a search for lower electronic states (148 atoms): 127 s on 16 vCPUs (AMD EPYC).", "HSE06-D3(BJ) single points on 3 structures in our DFT code, with a search for lower electronic states (148 atoms): 68 s on one H200.", "r²SCAN+rVV10 force constants by finite differences in our DFT code, 4 runs (144 to 148 atoms): 420 to 744 s each on 16 vCPUs (AMD EPYC).", "r²SCAN+rVV10 force constants by finite differences in our DFT code (4 atoms): 36 s on 8 vCPUs (AMD EPYC)."]}